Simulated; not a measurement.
{"formula": "SrSnF4", "space_group": "P4/nmm", "property": "phonon spectrum", "method": {"name": "harmonic phonons by finite displacements in r²SCAN+rVV10", "program": "Our DFT code for the forces and phonopy 4.13 for the interpolation, with our own scripts for the force constants and sums", "known_error": "In our tests of r²SCAN, 11 of 136 crystals with a measured structure had an imaginary mode, and in 7 crystals whose lowest mode was at 20i to 73i cm⁻¹, VASP's lay within 9 cm⁻¹ of it."}, "notes": ["The force constants are from frozen waves at 8 distinct wavevectors, on a superlattice that is at least 11 Å across.", "The LO–TO splitting is from Born charges and ε∞ found by perturbation theory in our DFT code with r²SCAN.", "The optical frequencies at Γ are without the shift of the longitudinal modes.", "The zone's boundary is listed only where a wave doubles the cell.", "The dispersion's lines are in the reciprocal axes of the conventional cell, and run from Γ up to the wave that doubles the primitive cell. A point with * is interpolated, which is least sure for the lowest branches, and can make a real mode imaginary. At ζ = 0 the longitudinal modes have their shift for that direction.", "A negative frequency is an imaginary one.", "The values leave out spin–orbit coupling.", "The remaining notes are on the crystal's structure and ground state.", "The gap of a halide in r²SCAN+rVV10 is typically 25 to 35% too narrow, by our tests."], "caution": "Some of these results are doubtful; see the notes after them.", "values": {"has_imaginary_modes": true, "most_imaginary_frequency_cm-1": -71, "most_imaginary_at": "M", "highest_frequency_cm-1": 486, "optical_frequencies_at_gamma_cm-1": [34, 34, 55, 55, 58, 58, 74, 80, 80, 106, 106, 115, 143, 143, 157, 157, 173, 231, 236, 255, 265, 265, 269, 308, 308, 322, 340, 362, 362, 369, 369, 438, 477], "highest_longitudinal_frequency_at_gamma_cm-1": 480, "frequencies_at_zone_boundary_cm-1": {"M": [-71, -71, -42, -42, 46, 46, 104, 104, 111, 111, 142, 142, 154, 154, 163, 163, 167, 167, 189, 189, 247, 247, 254, 254, 304, 304, 327, 327, 334, 334, 366, 366, 389, 389, 483, 483], "A": [-71, -71, -46, -46, 52, 52, 104, 104, 109, 109, 142, 142, 156, 156, 161, 161, 166, 166, 189, 189, 247, 247, 254, 254, 305, 305, 326, 326, 334, 334, 366, 366, 388, 388, 483, 483], "Z": [18, 18, 23, 23, 32, 53, 53, 59, 59, 62, 81, 81, 107, 107, 135, 146, 146, 154, 154, 172, 227, 241, 266, 266, 268, 307, 307, 322, 323, 364, 364, 367, 367, 372, 478, 479], "R": [34, 34, 44, 44, 79, 79, 82, 82, 102, 102, 106, 106, 116, 116, 135, 135, 157, 157, 181, 181, 249, 249, 275, 275, 284, 284, 287, 287, 357, 357, 365, 365, 384, 384, 465, 465], "X": [34, 34, 44, 44, 78, 78, 82, 82, 99, 99, 108, 108, 116, 116, 135, 135, 160, 160, 177, 177, 251, 251, 274, 274, 284, 284, 287, 287, 356, 356, 365, 365, 386, 386, 465, 465]}, "dispersion_cm-1": {"(ζ, 0, 0)": {"ζ = 0": [0, 0, 0, 34, 34, 55, 58, 58, 60, 74, 80, 93, 105, 105, 115, 143, 157, 157, 173, 231, 236, 252, 255, 265, 269, 289, 308, 308, 322, 340, 362, 369, 369, 438, 449, 476], "ζ = 1/4*": [29, 30, 39, 47, 65, 75, 75, 79, 87, 100, 100, 104, 120, 125, 139, 147, 148, 156, 171, 182, 238, 247, 262, 264, 273, 285, 292, 302, 343, 354, 366, 366, 377, 424, 443, 482], "ζ = 1/2": [34, 34, 44, 44, 78, 78, 82, 82, 99, 99, 108, 108, 116, 116, 135, 135, 160, 160, 177, 177, 251, 251, 274, 274, 284, 284, 287, 287, 356, 356, 365, 365, 386, 386, 465, 465]}, "(ζ, ζ, 0)": {"ζ = 0": [0, 0, 0, 34, 34, 55, 58, 58, 60, 74, 80, 93, 105, 105, 115, 143, 157, 157, 173, 231, 236, 252, 255, 265, 269, 289, 308, 308, 322, 340, 362, 369, 369, 438, 449, 476], "ζ = 1/4": [17, 27, 29, 60, 65, 70, 105, 106, 106, 110, 116, 118, 122, 139, 141, 155, 160, 171, 171, 208, 231, 249, 259, 260, 272, 283, 285, 295, 341, 345, 375, 375, 380, 414, 452, 486], "ζ = 1/2": [-71, -71, -42, -42, 46, 46, 104, 104, 111, 111, 142, 142, 154, 154, 163, 163, 167, 167, 189, 189, 247, 247, 254, 254, 304, 304, 327, 327, 334, 334, 366, 366, 389, 389, 483, 483]}, "(0, 0, ζ)": {"ζ = 0": [0, 0, 0, 34, 34, 55, 55, 58, 58, 74, 80, 80, 105, 105, 132, 143, 143, 157, 157, 173, 231, 236, 265, 265, 269, 308, 308, 322, 322, 362, 362, 369, 369, 372, 476, 480], "ζ = 1/4*": [11, 11, 21, 29, 29, 54, 54, 58, 58, 69, 80, 80, 106, 106, 133, 144, 144, 156, 156, 173, 229, 239, 266, 266, 269, 308, 308, 322, 323, 363, 363, 368, 368, 372, 477, 479], "ζ = 1/2": [18, 18, 23, 23, 32, 53, 53, 59, 59, 62, 81, 81, 107, 107, 135, 146, 146, 154, 154, 172, 227, 241, 266, 266, 268, 307, 307, 322, 323, 364, 364, 367, 367, 372, 478, 479]}}, "density_of_states": {"bin_width_cm-1": 25, "percent_of_modes": [1, 6, 8, 8, 10, 8, 9, 4, 0, 5, 8, 7, 2, 3, 8, 5, 1, 0, 3, 3], "percent_imaginary": 2.2}, "mean_frequency_cm-1": null, "zero_point_energy_meV_per_atom": null, "vibrational_entropy_J_per_K_mol_atoms": null, "isochoric_heat_capacity_J_per_K_mol_atoms": null}, "structure": {"origin_choice": 2, "cell": {"a": 4.232, "c": 10.268}, "sites": [["Sr", "2c", 0.25, 0.25, 0.1224], ["Sn", "2c", 0.25, 0.25, 0.628], ["F", "2a", 0.75, 0.25, 0], ["F", "2c", 0.25, 0.25, 0.8291], ["F", "4f", 0.75, 0.25, 0.303]], "relaxed_in": "r²SCAN+rVV10", "starting_structure": "a calculated one from the Materials Cloud three-dimensional crystals database, as copied in the data set Massive Atomic Diversity"}, "ground_state": {"method": "r²SCAN+rVV10", "program": "our DFT code", "energy_above_hull_meV_per_atom": 15, "magnetic_order": "none"}, "notes_on_the_results": {"notes": ["There are imaginary modes at 2 of the 8 wavevectors that were calculated. The lowest calculated mode is 71i cm⁻¹ at M. It has 100% of its kinetic energy on F, and moves the atoms mostly perpendicular to c. F moves furthest. So the crystal would distort at 0 K, unless zero-point motion prevents it. Heat can make such a structure stable, which harmonic phonons can't show.", "The sums over the modes don't count as values, since they need every mode to be real. With every imaginary mode, which is 2.2% of all, taken as a real one of the same size, the sums over the zone give a mean frequency of 207 cm⁻¹, a zero-point energy of 38.6 meV per atom, and at 298 K an entropy of 32.4 and a heat capacity of 22.4 J/(K·mol of atoms).", "The remaining notes are on the crystal's structure and ground state.", "Learned potentials relaxed some other structures of this formula and put them higher, and DFT didn't calculate them, so one may still be lower."]}, "run_times": {"this_property": ["Our DFT code, r²SCAN+rVV10 single point, 11 runs (12 atoms, 64 k-points): 10 to 17 s each on 4 vCPUs (AMD EPYC), summing to 2.8 min.", "Our DFT code, r²SCAN+rVV10 single point, 36 runs: from 8 s (24 atoms, 32 k-points) to 26 s (48 atoms, 16 k-points) on 16 vCPUs (AMD EPYC), summing to 8.6 min.", "Our DFT code, r²SCAN DFPT permittivity and Born charges with their ground state (12 atoms, 64 k-points, further k-points of its own for the field's response): 9 s on 16 vCPUs (Intel Xeon).", "phonopy, phonon spectrum and thermal properties from given force constants (12 atoms): 4 s on 4 vCPUs (Intel Xeon).", "phonopy, phonon density of states from given force constants (12 atoms): 2 s on 4 vCPUs (Intel Xeon).", "phonopy, phonon dispersion from given force constants (12 atoms): 2 s on 4 vCPUs (Intel Xeon).", "Together these used 2.5 vCPU-hours."]}}